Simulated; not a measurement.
{"formula": "WMoO6", "space_group": "Amm2", "property": "point defect", "of": {"defect": "F on O's site", "site": ["O", "4d", 0, 0.2455, 0.7965]}, "method": {"name": "HSE06 supercell at one k-point, with the atoms held where r²SCAN left them after a search in PBEsol, and corrected for its size", "program": "VASP 6.6.1, with our DFT code for the band gap and the permittivities, and pydefect 0.10.1 for the correction", "known_error": "Twenty donors' levels were 0.13 eV from measured ones on average, but the eight deeper than 0.1 eV were 0.3 off and the worst 1.2."}, "notes": ["Only the nearest neighbours are listed, so longer bonds may be left out.", "In such a compound of Mo and W, HSE06's gap may be too wide as well as too narrow, and the levels' depths err with it.", "The remaining notes are on the crystal's structure and ground state.", "The gap in r²SCAN is typically 20 to 30% too narrow, by our tests."], "caution": "Some of these results are doubtful; see the notes after them.", "structure": {"cell": {"a": 7.364, "b": 5.512, "c": 5.559}, "sites": [["W", "2a", 0, 0, 0], ["Mo", "2b", 0.5, 0, 0.1482], ["O", "4c", 0.2509, 0, 0.0693], ["O", "4d", 0, 0.2455, 0.7965], ["O", "4e", 0.5, 0.2443, 0.3425]], "relaxed_in": "r²SCAN", "starting_structure": "a calculated one from the Materials Project"}, "values": {"host_band_gap_eV": 2.73, "stable_charges": [1, 0], "further_charges_may_be_stable": true, "transition_levels": [{"charges": "+1/0", "above_valence_band_eV": null, "below_conduction_band_eV": null}]}, "ground_state": {"method": "r²SCAN", "program": "our DFT code", "energy_above_hull_meV_per_atom": 7, "magnetic_order": "none"}, "notes_on_the_results": {"notes": ["Charges from +1 to −1 were calculated, in a supercell of 64 atoms whose images lie 10.7 Å apart. There, at one mean-value k-point, away from Γ, VASP relaxed ten defect structures with PBEsol, and then, with r²SCAN, the best at each charge that the defect held. A relaxation stops, often at its first step in the second functional, once it is predicted to gain under 4 meV more in the first or 8 meV in the second, and that gain is counted. One that runs out of steps may have up to 50 meV left. The size correction (after Kumagai and Oba) uses a static permittivity of 9 to 176 by axis. Of three sites it is on the one that is lowest at a charge of +1, by 0.19 and 0.39 eV in PBEsol. Its other charges were started only there, and on another site its levels may differ.", "VASP then ran HSE06 on three of the defect's structures and on the perfect cell, with the atoms held. Those are the states that were stable in r²SCAN or might become so, and the hybrid hasn't tested any other charge. The valence-band top is the perfect cell's highest level, moved by r²SCAN's step from its k-point to the true top, and the gap of 2.7 eV is HSE06's by our DFT code. These values leave out spin–orbit coupling, which narrows the ground state's gap by 0.07 eV.", "A carrier is widely spread in the hybrid. In so small a cell its exchange with itself and the size correction then make its level too deep, so that isn't settled.", "As the Fermi level rises through the gap, the defect's charge goes from +1 to 0. (+1/0) isn't settled, and came out 2.71 eV above the valence-band top and 0.02 eV below the conduction-band bottom. No negative state was found to be stable in the gap (though the crossing (0/−1) lies only 0.17 eV inside the conduction band).", "Counting from the valence-band top, the study from r²SCAN's energies, in the same gap, has (+1/0) shallow, under 0.01 eV from the conduction-band bottom by a hydrogen-like model.", "At a charge of +1, it has 2 W at 2.07 to 2.19 Å, where O had 2 W at 1.76 to 2.16 Å. At a charge of 0, with one unpaired electron and 74% of the atoms' spin on three W and four Mo, it has 2 W at 2.05 to 2.22 Å, where O had 2 W at 1.76 to 2.16 Å.", "At a charge of 0 a carrier has a wide orbital, which in so small a cell gains up to 0.14 eV too much by exchange with itself, so it may be bound that much less.", "At a charge of −1 the extra electrons spread widely from each of the search's usual starting structures that settled in PBEsol, whose conduction band lies too low. So four distorted starting structures were relaxed again at a k-point where that band lies 0.58 eV higher. None gave a settled structure with those electrons localised in the gap. A DX centre isn't ruled out.", "Another form of this crystal is 4 meV per atom lower, so this one may be unstable to a distortion that this supercell can't hold."]}, "run_times": {"this_property": ["Our DFT code, r²SCAN single point (8 atoms, 72 k-points): 5 s on 4 vCPUs (AMD EPYC).", "Our DFT code, HSE06 single point with band energies (8 atoms, 72 k-points, bands at 2 k-points): 24 s on 16 vCPUs (AMD EPYC).", "Our DFT code, r²SCAN single point with band energies (8 atoms, 200 k-points, bands at 4 k-points): 11 s on 4 vCPUs (AMD EPYC).", "Our DFT code, r²SCAN DFPT Γ-point phonons, permittivity and Born charges with their ground state (8 atoms, 128 k-points, further k-points of its own for the field's response): 18 s on 16 vCPUs (AMD EPYC).", "Our DFT code, r²SCAN DFPT Γ-point phonons with their ground state (8 atoms, 512 k-points): 22 s on 16 vCPUs (AMD EPYC).", "pydefect, finite-size charge corrections, 14 runs: 2 to 4 s each on 4 vCPUs (AMD EPYC), summing to 43 s.", "Its runs, timed or not, include those on the perfect crystal, and the semilocal search for the defect's structures."]}}